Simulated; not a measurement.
{"formula": "Sc2RhGeSi", "space_group": "C2/m", "property": "electric field gradients and quadrupole couplings", "method": {"name": "r²SCAN", "program": "dft", "known_error": "In our tests on 74 crystals, 83 quadrupole couplings of various elements lay typically 10% from the measured ones, and within 25% four times in five, though small ones can be far off."}, "notes": ["The gradients are for atoms at rest. Vzz is the tensor's principal value of largest size. A coupling is the size of eQVzz/h, for the isotope's tabulated quadrupole moment Q (Stone, IAEA, INDC(NDS)-0833, 2021). A site's number counts its element's sites in the structure's order."], "caution": "Some of these results are doubtful; see the notes after them.", "values": {"sites": {"Sc1": {"Vzz_1e21_V_per_m2": -0.93, "asymmetry": 1.0, "isotope": "45Sc", "quadrupole_coupling_size_MHz": 4.92, "highest_NQR_line_MHz": 0.942}, "Sc2": {"Vzz_1e21_V_per_m2": -2.5, "asymmetry": 0.24, "Vzz_axis": "towards a neighbouring Si", "isotope": "45Sc", "quadrupole_coupling_size_MHz": 13.3, "highest_NQR_line_MHz": 2.83}, "Rh": {"Vzz_1e21_V_per_m2": 4.14, "asymmetry": 0.21}, "Ge": {"Vzz_1e21_V_per_m2": 9.2, "asymmetry": 0.36, "isotope": "73Ge", "quadrupole_coupling_size_MHz": 43.6, "highest_NQR_line_MHz": 7.19}, "Si": {"Vzz_1e21_V_per_m2": -2.27, "asymmetry": 0.6}}}, "structure": {"cell": {"a": 10.129, "b": 4.044, "c": 9.623, "beta": 118.27}, "sites": [["Sc", "4i", 0.0005, 0, 0.1715], ["Sc", "4i", 0.1805, 0, 0.6107], ["Rh", "4i", 0.2718, 0, 0.1245], ["Ge", "4i", 0.4738, 0, 0.6215], ["Si", "4i", 0.3628, 0, 0.9306]], "relaxed_in": "r²SCAN", "starting_structure": "a guess, made by putting other elements into another crystal's structure, and relaxing or resizing it with learned potentials"}, "ground_state": {"method": "r²SCAN", "program": "dft", "energy_above_hull_meV_per_atom": 5, "magnetic_order": "none"}, "notes_on_the_results": {"notes": ["At Rh, Ge and Si, a coarser mesh of k-points may change the gradient by up to a quarter, or by 0.04 × 10²¹ V/m² where it is small.", "Where the asymmetry is near 1, Vzz's sign and axis say little."]}, "run_times": {"this_property": ["r²SCAN single point with electric field gradients, 2 runs (10 atoms): 17 s (1,080 k-points) and 38 s (2,400 k-points) on 16 vCPUs (AMD EPYC)."]}}